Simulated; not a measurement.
{"formula": "Ba2Au3InSn4", "space_group": "P-4m2", "property": "Mössbauer parameters", "of": {"nucleus": "119Sn"}, "method": {"name": "r²SCAN", "program": "dft", "known_error": "In our tests its isomer shifts missed 27 measured ones by 0.12 mm/s on average, and its splittings were typically a quarter off, and too large for tin(II)."}, "notes": ["The parameters are for atoms at rest. Velocities are for the γ ray of 23.87 keV. The splitting has the sign of eQVzz, for the excited level's tabulated quadrupole moment Q of −132 mb (Stone, IAEA, INDC(NDS)-0833, 2021). A site's number counts its element's sites in the structure's order.", "The isomer shift is against CaSnO₃ or SnO₂, from the density at the nucleus by a straight line that is fitted to the measured shifts of 27 sites. How well it ranks similar crystals hasn't been tested.", "Spin–orbit coupling is left out, which can move the gradients at and beside Au, In and Sn. In our tests it moved some heavy elements' by next to nothing, and Bi's in Bi₂Se₃ by over half."], "structure": {"cell": {"a": 4.816, "c": 11.661}, "sites": [["Ba", "2g", 0, 0.5, 0.2515], ["Au", "1a", 0, 0, 0], ["Au", "2g", 0, 0.5, 0.6272], ["In", "1b", 0.5, 0.5, 0], ["Sn", "1c", 0.5, 0.5, 0.5], ["Sn", "1d", 0, 0, 0.5], ["Sn", "2g", 0, 0.5, 0.8614]], "relaxed_in": "r²SCAN", "starting_structure": "a calculated one from the Alexandria database"}, "values": {"sites": {"Sn1": {"isomer_shift_mm_per_s": 2.22, "quadrupole_splitting_mm_per_s": 1.19, "Vzz_1e21_V_per_m2": -14.4, "asymmetry": 0, "Vzz_axis": "along c"}, "Sn2": {"isomer_shift_mm_per_s": 2.22, "quadrupole_splitting_mm_per_s": 1.16, "Vzz_1e21_V_per_m2": -14.0, "asymmetry": 0, "Vzz_axis": "along c"}, "Sn3": {"isomer_shift_mm_per_s": 1.99, "quadrupole_splitting_mm_per_s": 0.17, "Vzz_1e21_V_per_m2": -1.98, "asymmetry": 0.5, "Vzz_axis": "along c (towards a neighbouring Au)"}}, "mean_isomer_shift_mm_per_s": 2.1}, "ground_state": {"method": "r²SCAN", "program": "dft", "energy_above_hull_meV_per_atom": 3, "magnetic_order": "none"}, "notes_on_the_results": {"notes": ["At Sn3, a coarser mesh of k-points changes the quadrupole splitting by 0.02 mm/s.", "By Löwdin's projections, Sn1's valence shell holds 1.55 s and 2.77 p electrons, of which the p orbital along the axis of Vzz holds 1.07 electrons, and the two across it 0.85 each on average; Sn2's valence shell holds 1.55 s and 2.75 p electrons, of which the p orbital along the axis of Vzz holds 1.05 electrons, and the two across it 0.85 each on average; Sn3's valence shell holds 1.38 s and 2.91 p electrons, of which the p orbital along the axis of Vzz holds 1.00 electrons, and the two across it 0.96 each on average. These counts move charge from anions to cations, so they compare only between sites with like neighbours, and to about 0.03 electron. In our tests such counts followed large changes of a gradient, but not always those of about 10%. In a few test crystals an s electron was worth about +3.6 mm/s of shift, and a p electron −0.4."]}, "run_times": {"this_property": ["r²SCAN single point with electric field gradients, 2 runs (10 atoms): 19 s (726 k-points) and 27 s (1,440 k-points) on 16 vCPUs (AMD EPYC).", "r²SCAN single point (10 atoms, 300 k-points): 48 s on 4 vCPUs (AMD EPYC).", "Together these used 15 vCPU-minutes."]}}